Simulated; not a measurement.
{"formula": "La6GeS5", "space_group": "C2/m", "property": "electric field gradients and quadrupole couplings", "method": {"name": "r²SCAN+rVV10", "program": "dft", "known_error": "In our tests on 74 crystals, 83 quadrupole couplings of various elements lay typically 10% from the measured ones, and within 25% four times in five, though small ones can be far off."}, "notes": ["The gradients are for atoms at rest. Vzz is the tensor's principal value of largest size. A coupling is the size of eQVzz/h, for the isotope's tabulated quadrupole moment Q (Stone, IAEA, INDC(NDS)-0833, 2021). A site's number counts its element's sites in the structure's order."], "caution": "Some of these results are doubtful; see the notes after them.", "values": {"sites": {"La1": {"Vzz_1e21_V_per_m2": -5.93, "asymmetry": 0.07, "Vzz_axis": "along its bonds to Ge and S", "isotope": "139La", "quadrupole_coupling_size_MHz": 29.5, "highest_NQR_line_MHz": 6.33}, "La2": {"Vzz_1e21_V_per_m2": -5.82, "asymmetry": 0.04, "Vzz_axis": "along its bonds to Ge and S", "isotope": "139La", "quadrupole_coupling_size_MHz": 29.0, "highest_NQR_line_MHz": 6.21}, "Ge": {"Vzz_1e21_V_per_m2": null}, "S1": {"Vzz_1e21_V_per_m2": -0.8, "asymmetry": 0.17, "isotope": "33S", "quadrupole_coupling_size_MHz": 1.34, "highest_NQR_line_MHz": 0.673}, "S2": {"Vzz_1e21_V_per_m2": 0.61, "asymmetry": 0.01, "isotope": "33S", "quadrupole_coupling_size_MHz": 1.03, "highest_NQR_line_MHz": 0.515}, "S3": {"Vzz_1e21_V_per_m2": -0.48, "asymmetry": 0.66, "isotope": "33S", "quadrupole_coupling_size_MHz": 0.808, "highest_NQR_line_MHz": 0.433}}}, "structure": {"cell": {"a": 7.272, "b": 12.598, "c": 7.282, "beta": 109.45}, "sites": [["La", "4i", 0.2514, 0, 0.7498], ["La", "8j", 0.2492, 0.3328, 0.7493], ["Ge", "2a", 0, 0, 0], ["S", "2d", 0, 0.5, 0.5], ["S", "4g", 0, 0.333, 0], ["S", "4h", 0, 0.1652, 0.5]], "relaxed_in": "r²SCAN+rVV10", "starting_structure": "a calculated one from the Alexandria database"}, "ground_state": {"method": "r²SCAN+rVV10", "program": "dft", "energy_above_hull_meV_per_atom": 4, "magnetic_order": "none"}, "notes_on_the_results": {"notes": ["In 10²¹ V/m², Vzz comes out as −0.2 (asymmetry 0.97) at Ge. That isn't given as a value, since it changes much with the k-points.", "At S1, S2 and S3, a coarser mesh of k-points may change the gradient by up to a quarter, or by 0.04 × 10²¹ V/m² where it is small.", "Where the asymmetry is near 1, Vzz's sign and axis say little."]}, "run_times": {"this_property": ["r²SCAN+rVV10 single point with electric field gradients, 2 runs (12 atoms): 19 s (288 k-points) and 20 s (600 k-points) on 16 vCPUs (AMD EPYC)."]}}